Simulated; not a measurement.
{"formula": "Y6Sb5S", "space_group": "C2/m", "property": "plasma frequency and Fermi velocity", "method": {"name": "r²SCAN+rVV10", "program": "The DFT code and BoltzTraP2 26.3.1", "known_error": "In our tests on 28 metals, its plasma frequencies missed the measured ones by 13% in the median and were mostly too high, most of all in the magnets Fe and FeSn, at 1.7 and 2.6 times the measured."}, "notes": ["BoltzTraP2 interpolated the bands from 464 irreducible k-points. The sums over the Fermi surface are at 300 K, without spin–orbit coupling. The plasma frequency is Drude's, unscreened. All electrons are taken to have one mean free path λ, which isn't calculated. Correlations that make electrons heavier are left out."], "values": {"plasma_frequency_eV": 3.01, "rms_fermi_velocity_1e5_m_per_s": 7.2, "resistivity_times_mean_free_path_1e-16_ohm_m2": 39.5, "lowest_plasma_frequency_eV": 2.91, "highest_plasma_frequency_eV": 3.14, "resistivity_times_mean_free_path_along_best_axis_1e-16_ohm_m2": 36.3, "resistivity_times_mean_free_path_along_worst_axis_1e-16_ohm_m2": 41.9}, "structure": {"cell": {"a": 7.453, "b": 12.9, "c": 7.448, "beta": 109.48}, "sites": [["Y", "4i", 0.2591, 0, 0.7486], ["Y", "8j", 0.2424, 0.3383, 0.7433], ["Sb", "2a", 0, 0, 0], ["Sb", "4g", 0, 0.3296, 0], ["Sb", "4h", 0, 0.166, 0.5], ["S", "2d", 0, 0.5, 0.5]], "relaxed_in": "r²SCAN+rVV10", "starting_structure": "a calculated one from the Alexandria database"}, "ground_state": {"method": "r²SCAN+rVV10", "program": "dft", "energy_above_hull_meV_per_atom": 16, "magnetic_order": "none"}, "notes_on_the_results": {"notes": ["The plasma frequency is 3.14 eV at 15° from the normal to the bc plane, 2.98 at 15° from c and 2.91 along b, with a root mean square of 3.01. On their own k-mesh, these sums have 0.19 states per eV and atom at the Fermi level.", "The resistivity times λ is 36.3 × 10⁻¹⁶ Ω m² at 12° from the normal to the bc plane, 40.9 at 12° from c and 41.9 along b, with a harmonic mean of 39.5."]}, "run_times": {"this_property": ["r²SCAN+rVV10 single point with band energies, 5 runs (12 atoms, 135 k-points): from 18 s (bands at 77 k-points) to 30 s (bands at 183 k-points) on 16 vCPUs (AMD EPYC), summing to 2.1 min.", "BoltzTraP2, band interpolation and Boltzmann transport, 3 runs (12 atoms, 6 bands): from 4 s (77 irreducible k-points) to 7 s (464 irreducible k-points) on 4 vCPUs (AMD EPYC), summing to 17 s.", "Together these used 34 vCPU-minutes."]}}